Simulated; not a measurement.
{"material": "amorphous SiO₂/largely crystalline HfO₂ with an oxide layer of 50% Ce and 50% Nb", "family": "dipole layers between amorphous silica and largely crystalline hafnia", "design": {"dopant": "Nb", "codopant": "Ce", "share": 50}, "added_cations_1e14_per_cm2": {"Ce": 3.63, "Nb": 3.63}, "method": "Learned potentials made this structure. NEP89 quenched the two films, and PET-MAD relaxed them, and then, with every mass set to 25 u, melted the middle of the stack at 5000 K, held it at 3200 K for 4.5 ps, cooled it to 1400 K in 9 ps and then to 100 K, and relaxed it. r²SCAN in our DFT code at 500 eV (PAW, Γ point, dipole correction) then relaxed it for up to 12 steps, towards 0.12 eV/Å. Atoms tagged 0 stayed where the potentials put them, and those tagged 2 moved as one body. The undoped stacks' and crystalline oxides' values were calculated beforehand in our DFT code, with the same PAW files. A threshold shift is the vacuum step of a blank, which is the same stack with a layer of HfO₂, less this stack's.", "check_against_measurements": {"summary": "This method missed its check against measured shifts twice. At first, against the stack with no layer, only three of La, Al, Y, Mg and Sc had the right sign, where four were asked. The blank was brought in after that, and Ti, Ta, Sr and three lanthanides were tried, the last with Y standing in for them in the melt. Differences between layers were then 0.32 V off (root mean square), where 0.25 was allowed and predicting no change gives 0.44. Against the blank, ten of the 11 shifts were too negative, and two of the three measured as positive weren't reproduced. The most negative shift was about twice the largest reported for it, and for the four new elements with negative measured shifts, differences were no better than predicting none. So the check supports a large change's direction, and not its size. Most measured doses are unknown, and two values are inferred from abstracts. The other elements, and the gap, thickness and energy, are unchecked.", "properties": {"threshold shift": {"bar": "missed, with differences between layers 0.32 V off, where 0.25 was allowed and predicting no change gives 0.44, and two of three measured positive shifts not reproduced", "least_change_taken_as_resolved": "0.75 V"}}}, "limits": "There is no silicon channel, gate metal or fixed charge, and the layer was put at the interface by hand. The potentials have no explicit long-range electrostatics. PET-MAD's energies favour large dipoles more than r²SCAN's do, so it probably exaggerates differences between layers. The slab's free faces can set its gap. The melt's height is fixed by an assumed volume for each oxide, which the added thickness mostly repeats.", "zero_of_the_shifts": "The blank only adds HfO₂ to HfO₂, which should shift nothing, yet its vacuum step lies 0.26 ± 0.05 V from that of the stack with no layer, for an unknown cause. So the zero of these shifts is unsure by about that much, and those from the blank were mostly more negative than the measured ones.", "cells": 123, "threshold_shift_V": {"mean": -0.477, "standard_error": 0.052}, "added_thickness_angstrom": {"mean": 3.208, "standard_error": 0.025}, "slab_gap_r2SCAN_plus_HSE06_opening_eV": {"mean": 2.794, "standard_error": 0.055}, "energy_per_cation_from_crystalline_oxide_eV": {"mean": 0.27, "standard_error": 0.033}, "single_cells_shifts_V": [-0.37, -0.57, -0.37, -1.04, -0.3, 0.36, -0.23, -0.38, -0.53, -1.18, -0.82, -0.41, -0.22, -0.07, -0.43, -0.12, -1.17, -0.92, -0.3, 0.41, -0.76, -0.49, -1.07, -0.16, -0.54, 0.34, -0.81, -0.24, 0.21, -0.97, 0.14, -1.2, -0.79, -0.31, -0.87, -2.04, -0.8, 0.07, -0.83, -0.56, -1.11, -0.55, -0.02, -1.08, -0.75, 0.4, -0.07, -0.96, -0.58, -0.16, -0.77, -0.21, -0.49, 0.87, -0.3, 0.34, -1.07, -1.21, -0.34, -0.02, -0.65, -1.87, -1.72, -0.05, -0.77, -0.75, 0.31, -0.78, 0.03, 0.28, -0.97, -0.43, 0.06, 0.11, -0.52, -0.52, -0.91, -0.27, 0.37, -0.6, -0.16, 0.26, -0.2, -1.06, -0.39, -2.12, -0.24, 0.76, -0.28, -0.69, -0.42, -1.19, 0.53, -0.77, -1.71, -1.09, -0.46, -0.7, -0.22, -0.14, -0.7, -0.27, -0.45, -0.62, -1.12, 0.44, -0.89, -0.89, -0.73, 1.5, -0.55, -0.39, -1.31, -0.48, -0.51, -0.03, -0.13, -0.39, -0.71, -1.42, -0.55, -0.13, -0.03], "report": "Means over 123 cells, each ± its standard error. Learned potentials melted, quenched and relaxed them, and r²SCAN relaxed their middles further.\nLeft out: 5 because the gap was under 0.2 eV.\nThreshold shift from the blank: −0.48 ± 0.05 V. Single cells scatter by 0.58 V, with quartiles of −0.80, −0.48 and −0.15 V.\nThat is a dipole of −0.17 ± 0.02 D for each added cation, counted positive where the hafnia's side is positive.\nFrom the stack with no layer, the shift would be −0.20 ± 0.06 V. The check against measurements didn't settle which zero is better.\nFormal ionic charges on the same atoms, with no electronic screening, would give −1.47 ± 0.33 V from the blank.\nIn 4 of the cells, HSE06 at fixed atoms moves the shift by −0.05 ± 0.02 V. That isn't included.\nNo measured shift was compared for Ce.\nNo measured shift was compared for Nb.\nCe: effective coordination number 4.9, with Ce–O bonds of 2.22 Å. Of its oxygens, 32% also bind Si and 49% Hf. Its depths have a standard deviation of 2.1 Å.\nNb: effective coordination number 4.8, with Nb–O bonds of 1.93 Å. Of its oxygens, 23% also bind Si and 54% Hf. Its depths have a standard deviation of 1.9 Å.\nAgainst the stack with no layer, Si–O–Si bridges change by −1.7 ± 0.2 a cell, and oxygens on just one Si by +3.6 ± 0.4. Against the blank, whose HfO₂ itself opens about two bridges, they change by +0.3 ± 0.2 and −0.5 ± 0.4.\nThickness added to the stack with no layer: +3.21 ± 0.03 Å. The melt was held 3.10 Å taller, by an assumed 42.7 Å³ for each added cation with its oxygen, so this thickness mostly repeats an input.\nGap of the whole slab: 2.79 ± 0.05 eV, against 5.10 in the blank. It is r²SCAN's mean of 1.32 eV, plus the 1.47 eV that HSE06 adds in 4 of the cells.\nIn r²SCAN the highest filled state lies 93% on O, with 46% in the two unmelted outer layers. In r²SCAN the lowest empty state lies 96% on Ce, with 0% in the two unmelted outer layers. A state's shares are as our DFT code divides it among the atoms, and another division would give other shares.\nEnergy to take in a cation from CeO₂ (space group 225, relaxed in r²SCAN in VASP) and Nb₂O₅ (space group 15, relaxed in r²SCAN in VASP): +0.27 ± 0.03 eV. It includes what the fast quench leaves in the glass.\nr²SCAN's root mean square force on the melted atoms was 0.25 eV/Å before it relaxed them. The largest force left in a cell has a median of 0.11 eV/Å, and is at most 1.49.", "run_times": ["melt and quench of 2 cells with the learned potential PET-MAD, 64 runs (170 atoms): 2,594 to 6,460 s each on 4 vCPUs (AMD EPYC, Intel Xeon).", "r²SCAN relaxation in our DFT code, 128 runs (170 atoms): 470 to 13,228 s each on 16 vCPUs (AMD EPYC, Intel Xeon).", "HSE06 single point in our DFT code, 4 runs (170 atoms): 803 to 1,091 s each on 16 vCPUs (AMD EPYC)."]}